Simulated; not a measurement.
{"formula": "MoO3", "space_group": "Pc", "property": "dielectric response", "method": {"name": "r²SCAN perturbation theory for the field, and r²SCAN+rVV10 finite displacements for the vibrations, at 0 K", "program": "dft"}, "notes": ["The indices and the reflectance, at normal incidence, hold well below the gap and above the vibrations, and the polarisability is by Clausius and Mossotti's relation. A single permittivity is a mean over directions, and the single index and the reflectance follow from the mean electronic permittivity. The principal indices are listed lowest first, and the birefringence is their spread.", "Tensors have x along a and y in the plane of a and b, and a Born tensor is that of the atom at its site's listed position, with a row for each direction of the field. An element's sites are numbered in the structure's order.", "The listed frequencies are harmonic, at Γ and transverse, with each degenerate set given once. Stability away from Γ wasn't calculated.", "The static permittivity is for a cell that keeps its shape, so it leaves out any part from a piezoelectric strain.", "The remaining notes are on the crystal's structure and ground state.", "The gap in r²SCAN+rVV10 is typically 20 to 30% too narrow, by our tests."], "caution": "The crystal's structure or ground state is in some doubt; see the notes after the results.", "structure": {"cell": {"a": 7.474, "b": 5.168, "c": 5.364, "beta": 90.73}, "sites": [["Mo", "2a", 0, 0.2684, 0], ["Mo", "2a", 0.4997, 0.2498, 0.0074], ["O", "2a", 0.0689, 0.452, 0.6666], ["O", "2a", -0.018, 0.0423, 0.2409], ["O", "2a", 0.2742, 0.1612, -0.0282], ["O", "2a", 0.5693, -0.0465, 0.7526], ["O", "2a", 0.4804, 0.548, 1.1624], ["O", "2a", 0.7732, 0.3379, 0.942]], "relaxed_in": "r²SCAN+rVV10", "starting_structure": "a calculated one from the Alexandria database"}, "values": {"static_permittivity": 21.2, "electronic_permittivity": 5.48, "ionic_permittivity": 15.8, "refractive_index": 2.34, "principal_refractive_indices": [2.181, 2.407, 2.427], "birefringence": 0.246, "reflectance_below_the_gap": 0.161, "electronic_polarisability_Å3_per_formula_unit": 7.41, "static_permittivity_tensor": [[20.3, 0, 7.2], [0, 25.7, 0], [7.2, 0, 17.7]], "electronic_permittivity_tensor": [[5.45, 0, 0.55], [0, 5.8, 0], [0.55, 0, 5.2]], "born_charges_e": [{"site": "Mo1", "mean": 7.54, "tensor": [[7.38, -0.87, 1.33], [1.48, 8.22, -0.93], [1.18, 0.43, 7.0]]}, {"site": "Mo2", "mean": 7.36, "tensor": [[7.36, 1.26, 1.0], [-1.22, 8.08, -0.96], [1.17, 1.02, 6.63]]}, {"site": "O1", "mean": -2.58, "tensor": [[-1.15, 0.6, -0.43], [0.46, -3.56, 2.26], [-0.23, 2.12, -3.01]]}, {"site": "O2", "mean": -2.48, "tensor": [[-0.89, 0.32, -0.26], [0.03, -3.68, 2.55], [-0.05, 2.16, -2.87]]}, {"site": "O3", "mean": -2.45, "tensor": [[-5.31, -0.25, -0.43], [-0.18, -1.03, -0.01], [-0.85, -0.27, -1.02]]}, {"site": "O4", "mean": -2.47, "tensor": [[-1.16, -0.48, -0.54], [-0.41, -3.33, -2.4], [-0.3, -2.06, -2.93]]}, {"site": "O5", "mean": -2.45, "tensor": [[-0.9, -0.33, -0.21], [-0.03, -3.76, -2.15], [-0.08, -1.98, -2.68]]}, {"site": "O6", "mean": -2.47, "tensor": [[-5.33, 0.1, -0.45], [-0.01, -0.94, 0.15], [-0.85, 0.04, -1.12]]}], "infrared_active_frequencies_cm-1": [83, 84, 94, 94, 130, 144, 189, 203, 206, 218, 222, 238, 240, 265, 282, 288, 303, 304, 307, 324, 332, 335, 342, 348, 348, 368, 385, 411, 412, 416, 420, 436, 437, 672, 684, 689, 730, 754, 796, 831, 832, 847, 972, 994, 1018], "permittivity_that_each_adds": [0.01, 0.39, 2.5, 3.05, 0.0, 0.05, 0.42, 0.08, 0.04, 0.02, 0.01, 0.09, 0.03, 0.38, 0.04, 0.41, 0.25, 0.68, 0.16, 0.76, 0.06, 0.98, 0.58, 0.62, 0.17, 0.08, 0.11, 0.0, 0.05, 0.01, 0.02, 0.0, 0.0, 0.45, 1.59, 1.08, 0.0, 0.03, 0.38, 0.04, 0.02, 0.1, 0.0, 0.0, 0.0], "other_optical_frequencies_cm-1": [], "highest_polar_longitudinal_frequency_cm-1": 1019}, "measured": ["Measured on MoO3 (Pnma): electronic permittivity 5.7.", "Measured on MoO3 (α, orthorhombic, Pnma): highest zone-centre phonon 995 cm⁻¹ (powder, Raman-active modes only, Raman scattering).", "Measured on MoO3 (Pnma): highest zone-centre phonon 1000 cm⁻¹ (298 K, b_u Mo-O1 stretch, infrared spectroscopy).", "Measured on MoO3 (Pnma): highest zone-centre phonon 996 cm⁻¹ (298 K, b_u Mo-O stretch, infrared).", "Measured on MoO3 (Pnma): refractive index 2.3.", "Measured on MoO3 (Pnma): static permittivity 18 (298 K, at 1-40 kHz).", "Measured on MoO3 (Pnma): static permittivity 35 (298 K)."], "ground_state": {"method": "r²SCAN+rVV10", "program": "dft", "energy_above_hull_meV_per_atom": 17, "magnetic_order": "none"}, "notes_on_the_results": {"notes": ["Of the 15.8 that the ions add to the mean permittivity, 3.05 comes from the vibration at 94 cm⁻¹ (kinetic energy 93% O), 2.50 from that at 94 cm⁻¹ (81% O and 19% Mo) and 1.59 from that at 684 cm⁻¹ (92% O). The lowest vibration that adds 0.1 or more is at 84 cm⁻¹ (66% Mo and 34% O), and adds 0.39. The polar vibrations' mean frequency, weighted by what each adds and taken over inverse squares, is 143 cm⁻¹.", "The lowest optical vibration's kinetic energy is 73% Mo and 27% O, and the highest one's 98% O.", "The remaining notes are on the crystal's structure and ground state.", "The crystal's relaxation moved far from the starting structure.", "The crystal's strongest bonds, judged by their lengths, formed layers before its relaxation, and now form a three-dimensional network.", "The crystal lies 17 meV per atom above another structure of this formula, in space group P2_1/c."], "on_the_method": {"known_error": "In our tests against measurements, in r²SCAN, electronic permittivities over 5, in transition metals' compounds, were typically 16% too high (12 crystals), and static ones from 20 to 40 were 16% off (20, mostly measured at room temperature)."}}, "run_times": {"this_property": ["r²SCAN+rVV10 finite-difference Γ-point phonons with their ground state (16 atoms, 72 k-points): 2.9 min on 16 vCPUs (AMD EPYC).", "r²SCAN DFPT permittivity and Born charges with their ground state (16 atoms, 72 k-points, further k-points of its own for the field's response): 21 s on 16 vCPUs (AMD EPYC).", "Together these used 53 vCPU-minutes."]}}